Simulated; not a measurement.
{"formula": "CePd2Al2", "space_group": "P4/nmm", "property": "optical response and colour of a metal", "method": {"name": "r²SCAN", "program": "dft", "known_error": "In our tests on 21 metals, its reflectance near 633 nm missed the measured one by 4 percentage points in the median, but by 19 to 28 in copper, TiN and AuAl₂, and in an earlier test by 38 in VN."}, "notes": ["The spectrum is that of independent particles, without local fields or spin–orbit coupling. The free electrons' damping isn't calculated, but taken as 0.1 eV. The transitions between bands are smeared by 0.1 eV, and their lifetimes, which would smooth peaks and dips, are left out.", "A reflectance is a flat surface's at normal incidence, and the colour is that of its mirror reflection in daylight. They and ε are means over polarisations. The film is free-standing and has that mean ε, and the sunlight is AM1.5G. The sphere is far smaller than the wavelength, and a value for a range is a mean over photon energy.", "These are the figures of the magnetic order that is given, and can change much with that order. The plasma energy and colour can be far off if the moments are false. Correlation, which makes the electrons of a narrow f band heavier, is left out, so the real plasma energies are probably lower. r²SCAN misplaces the f levels of Ce, so the transitions from or to them are unreliable.", "The lowest plasmon is taken as the first energy at which ε₁ rises through zero with an ε₂ under 2, or under 5 if that zero is sharp. The strongest peak of energy loss can lie far higher. Over 8 eV ε₁ often grazes zero, so the plasmon can be many eV wide, and another zero could have counted. Its energy hasn't been tested against measurement.", "The remaining notes are on the crystal's structure and ground state.", "r²SCAN leaves the 4f electron of trivalent Ce at the Fermi level, which can make an insulator a metal. A partly filled 4f shell has several states in r²SCAN, and a calculation can end in one that is up to 0.1 eV per atom above the lowest.", "r²SCAN can give a metal moments that are too large, or that the real one lacks, and can choose the wrong order."], "caution": "The crystal's structure or ground state is in some doubt; see the notes after the results.", "structure": {"origin_choice": 2, "cell": {"a": 4.372, "c": 10.081}, "sites": [["Ce", "2c", 0.25, 0.25, 0.249], ["Pd", "2a", 0.75, 0.25, 0], ["Pd", "2c", 0.25, 0.25, 0.6305], ["Al", "2b", 0.75, 0.25, 0.5], ["Al", "2c", 0.25, 0.25, 0.877]], "relaxed_in": "r²SCAN", "starting_structure": "a measured one from the Crystallography Open Database"}, "values": {"unscreened_plasma_energy_of_free_electrons_eV": 4.29, "least_unscreened_plasma_energy_over_polarisations_eV": 2.66, "polarisation_of_plasmon_and_onset": "across c", "lowest_plasmon_eV": 12.32, "interband_onset_eV": null, "reflectance_percent": {"450 nm": 48, "550 nm": 64, "633 nm": 66, "650 nm": 66}, "permittivity_at_633_nm": {"ε1": -10, "ε2": 14}, "interband_ε2": {"0.5 eV": 97, "0.75 eV": 52, "1 eV": 36, "1.25 eV": 24, "1.5 eV": 19, "2 eV": 13, "3 eV": 5.3, "5 eV": 6.7}, "plasmonic_quality_−ε1/ε2_at_633_nm": 0.71, "colour_CIELAB": {"L*": 84, "a*": -4, "b*": 14, "C*": 15}, "sunlight_absorbed_by_an_opaque_piece_percent": 34, "daylight_through_a_10_nm_film_percent": 36, "width_of_hyperbolic_range_eV": 0.0, "absorption_of_a_small_sphere_in_water_um2_per_um3": {"400 to 700 nm": 31, "700 to 1350 nm": 5.1}, "mean_interband_ε2_from_800_to_2500_nm": 41}, "ground_state": {"method": "r²SCAN", "program": "dft", "energy_above_hull_meV_per_atom": 5, "magnetic_order": "ferromagnetic", "kind_of_order_is_decided_in_this_method": false}, "notes_on_the_results": {"notes": ["The DFT code found the electrons' ground state again for the spectrum, with its own PAW datasets, at the structure that an earlier build had relaxed. The spectrum's ε₁ includes, at each photon energy, the part from the empty bands above those that are summed, and from the atoms' cores where their datasets allow that.", "The free electrons' plasma energy is 4.29 eV (4.9 across c and 2.7 along c). The plasmon is given for light polarised across c, where the crystal conducts best. That polarisation's ε₁ first rises through zero at 2.99 eV, but with an ε₂ of 5.3 that is too damped to count as a plasmon. The lowest zero that is sharp, or has little loss, is the plasmon at 12.32 eV.", "Up to 8 eV, the mean ε₂ of the transitions between bands has a local peak of 8.8 at 3.8 eV. For light polarised across c, the ε₂ of the transitions between bands is already over 1 at 0.3 eV, the lowest energy that is looked at, so no onset is given. A clear window, in which it stays under 1 just above the plasmon, is looked for only where the plasmon lies under 5 eV.", "At 633 nm, depending on the polarisation, it reflects 64% across c and 69% along c, a contrast of 5 points.", "Between 0.5 and 5 eV, a small sphere of it in water absorbs with its most prominent peak at 2.77 eV, where its cross-section for each volume is 59 μm² per μm³ and ε is −3.0 + 4.6i for the polarisation that absorbs most. The sphere's plasmon needs ε₁ near −3.5 and a small ε₂.", "From 5.63 eV to 5.99 eV, ε₁ is negative for one polarisation and positive for another, and that is the widest of several such stretches. But to count as hyperbolic it has to be larger in size than ε₂ in both, and no such range is 0.05 eV wide. Within that stretch it comes nearest at 5.80 eV, where ε is 0.30 + 5.4i across c and −1.6 + 7.2i along c.", "The remaining notes are on the crystal's structure and ground state.", "One compound that might be among its lowest competing phases, CePdAl (from the Materials Project, space group Pmmn, with 42 atoms in its primitive cell), went uncalculated, so the energy above the hull may be too low.", "The magnetic order is undecided, since the lowest states are too close to rank with confidence."]}, "run_times": {"this_property": ["r²SCAN single point with independent-particle optics (10 atoms, 512 k-points, 100 empty bands, k·p interpolation between the k-points, spin-polarised): 1.7 min on 16 vCPUs (Intel Xeon)."]}}